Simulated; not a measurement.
{"formula": "Tl2Y2US6", "space_group": "C2/m", "property": "refractive index and optical absorption", "method": {"name": "r²SCAN+rVV10 by independent particles, moved to HSE06's gap, without excitons, local fields, phonons or spin–orbit coupling", "program": "dft", "known_error": "We have no test on magnets, and in our tests on 54 other crystals with direct gaps over 1.2 eV, it missed the refractive index measured below the gap by 3% on average."}, "notes": ["Spin–orbit coupling, which is left out, splits a partly filled f shell, and may change the gap and this spectrum markedly.", "The onsets share the error of HSE06's gap. We have no test on such magnets, and in our tests on four magnetic dioxides of actinides HSE06 missed the measured gap by 0.3 eV on average.", "The remaining notes are on the crystal's structure and ground state.", "A partly filled 5f shell has several states in r²SCAN, and a calculation can end in one that is up to 0.1 eV per atom above the lowest, with another gap and another ranking of the magnetic orders.", "The ground state's moments on uranium are the spins alone, without the orbital moments that spin–orbit coupling brings. The real moments on uranium, and their order, may be quite different, or they may vanish.", "r²SCAN puts the filled 5f levels of uranium too high and the empty ones too low, so the real gap may be much wider than r²SCAN's.", "With spin–orbit coupling a gap in r²SCAN+rVV10 is usually too narrow, so it needn't be nearer the real one than the gap without.", "r²SCAN+rVV10 can choose the wrong magnetic order, or give one to a crystal that really has none."], "caution": "Some of these results are doubtful; see the notes after them.", "structure": {"cell": {"a": 6.91, "b": 12.022, "c": 7.803, "beta": 107.48}, "sites": [["Tl", "4g", 0, 0.1681, 0], ["Y", "4h", 0, 0.3331, 0.5], ["U", "2c", 0, 0, 0.5], ["S", "4i", 0.2616, 0, 0.3026], ["S", "8j", 0.2303, 0.166, 0.6971]], "relaxed_in": "r²SCAN+rVV10", "starting_structure": "a calculated one from the Alexandria database"}, "values": {"refractive_index_at_long_wavelengths": 2.29, "electronic_permittivity": 5.26, "refractive_index_at_589_nm": 2.39, "refractive_index_at_589_nm_by_polarisation": {"nearly perpendicular to the ab plane": 2.36, "at 6° from a": 2.4, "at 3° from b": 2.42}, "birefringence_at_long_wavelengths": 0.045, "birefringence_at_589_nm": 0.063, "abbe_number": null, "onset_of_direct_absorption_at_1_per_μm_eV": 2.7, "onset_above_band_gap_eV": 0.17, "onset_of_direct_absorption_at_10_per_μm_eV": 4.33, "direct_absorption_at_589_nm_per_μm": 0, "efficiency_of_an_ideal_solar_cell_0.5_μm_thick_by_direct_absorption_percent": 4.3}, "ground_state": {"method": "r²SCAN+rVV10", "program": "dft", "energy_above_hull_meV_per_atom": 31, "magnetic_order": "antiferromagnetic", "kind_of_order_is_decided_in_this_method": false}, "notes_on_the_results": {"notes": ["Every transition is moved up by 1.71 eV, which makes the least direct gap 2.60 eV, as in HSE06. The band gap in HSE06 is 2.53 eV, and without phonons nothing is absorbed between the two.", "The transition across r²SCAN+rVV10's least direct gap is forbidden or nearly so: its Kane energy 2|p|²/m is under 0.01 eV. The first transition at that point whose mean Kane energy is 1 eV or more lies 2.21 eV higher.", "Some polarisation reaches 1 per μm at 2.68 eV, but from 3.10 to 3.34 eV none does, and only at 3.40 eV do they all. The first polarisation lies along a and the last at 23° from c, 83° apart. In between, the strongest absorption falls back to 0.01 per μm, at 3.29 eV.", "Up to 10 eV, the mean ε₂, smoothed by 0.1 eV, has a peak of 9.8 at 6.9 eV.", "The mean index rises by 0.0863 from 656 to 486 nm, for an Abbe number of 16.1, which doesn't count, since the crystal absorbs at or near those wavelengths.", "Sunlight (AM1.5G) offers 5.8 mA/cm² above the band gap of 2.53 eV, of which a film 500 nm thick on a mirror, with no reflection at its front, absorbs 2.1 by direct transitions. With only the radiative loss of a perfect absorber with that gap, a film's efficiency would be 4.3%. That is as uncertain as the absorption near the edge.", "The shift exceeds the gap that it corrects, so the strength of the absorption near the edge is uncertain. Where that absorption is strong, the index is uncertain too, even at long wavelengths. In a magnet one shift for all transitions is crude, and those within an ion's own shell, which colour many such crystals, are missing. Its magnetic order, with its orbitals, has less symmetry than the given structure, and so adds to any difference between polarisations. Domains, or warmth, would average that part out. With Tl and uranium, spin–orbit coupling could lower the edge by anything from almost nothing to about 1.2 eV, and no value from this spectrum is corrected for that. If p, d or f levels of Tl and uranium form a band edge, spin–orbit coupling mixes them, which can brighten a weak or forbidden transition, though not one that parity forbids, and can shrink the spread between polarisations. r²SCAN+rVV10 misplaces the f levels of uranium, so the transitions from or to them are unreliable.", "A weaker band lies below the main absorption, and the onset at 1 per μm may be either's.", "The remaining notes are on the crystal's structure and ground state.", "The magnetic order is undecided, since the lowest states are too close to rank with confidence.", "The gap depends on the order: in r²SCAN+rVV10 and on the same k-points, another state, with a net moment of 2.0 μB per formula unit, has a gap that is 0.17 eV narrower.", "In its magnetic order, a distortion strains the crystal by up to 0.3%, which is averaged out in the structure that is given."]}, "run_times": {"this_property": ["HSE06 single point with band energies, with its SCF unconverged (22 atoms, 18 k-points, bands at 6 k-points, spin-polarised): 2.1 min on 32 vCPUs (Intel Xeon).", "HSE06 single point with band energies, 2 runs (22 atoms, 18 k-points, bands at 6 k-points, spin-polarised): 19 to 27 min each on 32 vCPUs.", "PBEsol+U single point, 2 runs (22 atoms, 6 k-points, spin-polarised): 17 s to 5.9 min each on 4 vCPUs (Intel Xeon).", "PBEsol+U search for the lowest filling of the orbitals (22 atoms, 6 k-points, spin-polarised, light settings): 4.4 min on 4 vCPUs (Intel Xeon).", "r²SCAN+rVV10 single point with independent-particle optics, with its SCF unconverged (22 atoms, 72 k-points, 154 empty bands, spin-polarised): 6.7 min on 16 vCPUs (Intel Xeon).", "r²SCAN+rVV10 single point with independent-particle optics (22 atoms, 72 k-points, 154 empty bands, k·p interpolation between the k-points, spin-polarised): 28 min on 32 vCPUs (AMD EPYC).", "r²SCAN+rVV10 single point with independent-particle optics (22 atoms, 72 k-points, 1 k-point for the optics, 78 empty bands, spin-polarised): 7.4 min on 16 vCPUs (AMD EPYC).", "Together these used 45 vCPU-hours."]}}